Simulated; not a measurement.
{"formula": "CsNaTcI6", "space_group": "P312", "property": "relaxed structure and formation energy", "method": {"name": "r²SCAN+rVV10", "program": "our DFT code"}, "notes": ["A learned potential took the relaxation's first steps, and DFT finished it. No distortion of lower symmetry was looked for, except any that an order of spins or orbitals brings, so the crystal may be unstable against one.", "The values with spin–orbit coupling rest on a further run, with no atom moved and the spins started along c. All the others leave it out. In our tests on six compounds, our DFT code and VASP differed by 0.01 eV per atom on average in the coupling's effect on the formation energy.", "The hull is built from a list of measured and predicted phases of these elements, in the same method. Most of those were relaxed by a learned potential and then loosely by DFT, which in a few left the potential's cell as it was.", "In our tests the cohesive energies of 22 transition metals missed by 0.4 eV per atom on average, and a compound carries its elements' errors in proportion.", "The density takes Tc's mass number as 98.", "The formation energy is relative to bcc Cs, bcc Na, hcp Tc and solid I₂.", "Our list of phases has no other structure of this formula, so none was compared.", "Technetium has no stable isotope, so this crystal is radioactive.", "Its gap is called direct or indirect in the zone of the magnetic cell, which is twice as large as the crystal's primitive cell and folds its bands.", "Without a U, the gap in r²SCAN+rVV10 of a compound with moments on an open d shell can be several times too narrow.", "With spin–orbit coupling a gap in r²SCAN+rVV10 is usually too narrow, so it needn't be nearer the real one than the gap without.", "r²SCAN+rVV10 can choose the wrong magnetic order, or give one to a crystal that really has none."], "caution": "Some of these results are doubtful; see the notes after them.", "values": {"formation_energy_eV_per_atom": -0.787, "energy_above_hull_meV_per_atom": 101, "cohesive_energy_eV_per_atom": 2.71, "band_gap_eV": 1.47, "gap_is_direct": true, "least_direct_gap_eV": 1.47, "density_g_per_cm3": 4.02, "volume_Å3_per_atom": 46.62, "magnetic_order": "antiferromagnetic", "kind_of_order_is_decided_in_this_method": true, "net_moment_μB_per_formula_unit": 0.0, "formation_energy_with_spin_orbit_eV_per_atom": -0.775, "band_gap_with_spin_orbit_eV": 1.24, "dimensions_of_bonding": 3, "is_polar": false, "nearest_neighbours_Å": {"Tc–I": 2.74, "Na–I": 3.11, "Cs–I": 3.77}, "neighbours": {"Cs": "6 I at 3.77 Å [CsI₆ octahedron, angles 80 to 106°]", "Na": "6 I at 3.11 Å [NaI₆ octahedron, angles 76 to 96°]", "Tc": "6 I at 2.74 Å [TcI₆ octahedron]", "I": "1 Tc at 2.74 Å, 1 Na at 3.11 Å and 1 Cs at 3.77 Å"}, "lowest_mixture_of_other_formulas": [{"formula": "Cs2TcI6", "space_group": "Fm-3m", "share_of_atoms": 0.5, "formation_energy_eV_per_atom": -1.001, "structure_is_from": "the Materials Project"}, {"formula": "TcI4", "space_group": "Pbca", "share_of_atoms": 0.278, "formation_energy_eV_per_atom": -0.215, "structure_is_by_analogy": true}, {"formula": "NaI", "space_group": "Fm-3m", "share_of_atoms": 0.222, "formation_energy_eV_per_atom": -1.472, "structure_is_from": "the Materials Project"}], "energy_above_that_mixture_meV_per_atom": 101}, "structure": {"cell": {"a": 7.645, "c": 8.29}, "sites": [["Cs", "1a", 0, 0, 0], ["Na", "1d", "1/3", "2/3", 0.5], ["Tc", "1f", "2/3", "1/3", 0.5], ["I", "6l", 0.3809, 0.0369, 0.6937]], "relaxed_in": "r²SCAN+rVV10", "before_relaxation": {"source": "a calculated one from the Alexandria database", "space_group": "P312", "cell": {"a": 7.913, "c": 8.358}, "sites": [["Cs", "1a", 0, 0, 0], ["Na", "1d", "1/3", "2/3", 0.5], ["Tc", "1f", "2/3", "1/3", 0.5], ["I", "6l", 0.3915, 0.0429, 0.6922]]}}, "notes_on_the_results": {"notes": ["Through its 6 I, Na shares edges with 3 Tc. Through its 6 I, Tc shares edges with 3 Na. That count leaves out Cs.", "Its band edges weren't searched for again with spin–orbit coupling, so its gap with that may be too wide."], "on_the_method": {"known_error": "On compounds with a large volume per atom in our tests, it missed measured formation enthalpies by 0.06 eV per atom and volumes by 1.7% on average. Its competing phases and elements may have used any of our builds. Put on one zero, their energies agreed within 0.13 meV per atom in nine of ten, but about one magnetic run in fifty ended in another state."}}, "run_times": {"relaxation_and_ground_state": ["The learned potential PET-MAD, first guess at the structure, which DFT may not use (9 atoms): 14 s on 4 vCPUs (Intel Xeon).", "Our DFT code, r²SCAN+rVV10 single point, 5 runs: from 15 s (9 atoms, 3×3×3 k-mesh, light settings) to 32 s (18 atoms, 12 k-points, spin-polarised, light settings) on 4 vCPUs (Intel Xeon), summing to 1.9 min.", "Our DFT code, r²SCAN+rVV10 single point, 2 runs (18 atoms, 12 k-points, spin-polarised, light settings): 10 to 14 s each on 16 vCPUs (Intel Xeon).", "Our DFT code, r²SCAN+rVV10 relaxation, 4 runs (spin-polarised): from 20 s (9 atoms, 5×5×5 k-mesh, 2 steps) to 77 s (18 atoms, 96 k-points, 2 steps) on 16 vCPUs (Intel Xeon), summing to 2.6 min.", "Our DFT code, r²SCAN+rVV10 single point with band energies, 3 runs (18 atoms, spin-polarised): from 23 s (12 k-points, bands at 10 k-points) to 2.9 min (96 k-points, bands at 32 k-points) on 16 vCPUs (Intel Xeon), summing to 6.1 min.", "Our DFT code, r²SCAN+rVV10+SOC single point with band energies (18 atoms, 12 k-points, bands at 10 k-points): 65 s on 16 vCPUs (Intel Xeon).", "Together these used 2.8 vCPU-hours."]}}